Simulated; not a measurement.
{"formula": "OsB2", "space_group": "Pmmn", "property": "the elastic constants, and the bulk, shear and Young's moduli", "method": {"name": "small strains, starting from the crystal as relaxed in rVV10", "program": "VASP 6.6.1", "run_in": "rVV10", "as_run": ["VASP strained the relaxed crystal, in rVV10."], "in_general": "The cell is strained slightly along each independent direction, its atoms are relaxed, and the elastic constants are read from the stresses, in the ground state's own method and magnetic order. The moduli are Hill's means for a dense polycrystal at 0 K. They say how a perfect crystal gives at first, and nothing of when it yields or breaks. Our DFT code, VASP or ABINIT gives the forces and stresses, and our own scripts fit the constants to them. Outside our DFT code they also relax the atoms, and they correct VASP's stress for its cutoff."}, "notes": ["VASP strained the relaxed crystal, in rVV10."], "values": {"bulk_modulus_in_GPa": 300, "shear_modulus_in_GPa": 173, "Young's_modulus_in_GPa": 435}, "structure": {"origin_choice": 2, "cell": {"a": 2.905, "b": 4.719, "c": 4.115}, "sites": [["Os", "2a", 0.25, 0.25, 0.154], ["B", "4e", 0.25, 0.0569, 0.636]], "relaxed_in": "rVV10", "starting_structure": "a measured one from the Crystallography Open Database"}, "notes_on_the_results": {"notes": ["Elastic constants in GPa (atoms relaxed under strains of about 2%, x along a and y in the plane of a and b): C₁₁ = 528, C₁₂ = 165, C₁₃ = 117, C₂₂ = 549, C₂₃ = 177, C₃₃ = 732, C₄₄ = 190, C₅₅ = 89.8, C₆₆ = 190.", "A polycrystal, by Hill's mean: bulk modulus 300 GPa, shear modulus 173 GPa, Young's modulus 435 GPa, Poisson's ratio 0.26."]}, "run_times": {"this_calculation": ["The learned potential PET-OMat, finite-difference Hessian to precondition DFT's relaxation, 6 runs (6 atoms): 16 to 17 s each on 4 vCPUs (AMD EPYC), summing to 99 s.", "VASP, rVV10 relaxation in a fixed cell for the elastic constants, 6 runs (6 atoms, 5,474 k-points): from 11 min (3 steps) to 20 min (4 steps) on 16 vCPUs, summing to 87 min.", "Together these used 23 vCPU-hours."]}}